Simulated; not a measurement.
{"formula": "SnGeVO6", "space_group": "P4_2nm", "property": "piezoelectric response", "method": {"name": "r²SCAN+U (U = 1 eV on V), from the Berry phases and stresses of strained cells, the Born charges and the vibrations at Γ, at 0 K, with those charges from Berry phases, and with the electronic permittivity in HSE06, in its magnetic order", "program": "dft", "known_error": "In our tests of r²SCAN on three crystals like wurtzite, d₃₃ was 2 to 20% from the measured one, and a soft crystal's coefficients, or those whose electrons' and atoms' parts largely cancel, can be much further off; none of those tests was on a magnet."}, "notes": ["Perturbation theory here doesn't take r²SCAN with spin, so the electronic permittivity, on which k² and g rest in part, is HSE06's. In our tests HSE06's electronic permittivity was 5% below the measured one in MnO, and 7 to 25% below PBEsol+U's in four oxides.", "The coefficients are the independent ones of one domain, in Voigt's notation, with x along a and y in the plane of a and b. e is for a held strain, and d for a free crystal. Both change sign in the inverted crystal.", "The values leave out spin–orbit coupling.", "The remaining notes are on the crystal's structure and ground state.", "r²SCAN+U can choose the wrong magnetic order, or give one to a crystal that really has none.", "A U can give moments to a compound with one d electron that really has none, as it does the metal SrVO₃, and VO₂, whose ions really pair."], "structure": {"cell": {"a": 4.534, "c": 9.077}, "sites": [["Sn", "2a", 0, 0, 0], ["Ge", "2a", 0, 0, 0.3342], ["V", "2a", 0, 0, 0.6663], ["O", "4c", 0.1835, 0.1835, 0.4981], ["O", "4c", 0.2012, 0.2012, 0.178], ["O", "4c", 0.2051, 0.2051, 0.8273]], "relaxed_in": "r²SCAN+U (U = 1 eV on V)", "starting_structure": "a calculated one from the Alexandria database"}, "values": {"largest_longitudinal_e_C_per_m2": 0.14, "largest_longitudinal_d_pC_per_N": 0.5, "largest_shear_d_pC_per_N": 1.2, "size_of_hydrostatic_d_pC_per_N": 0.0, "largest_longitudinal_g_mV_m_per_N": 2.9, "largest_thickness_coupling_k2_percent": 0.0, "largest_shear_thickness_coupling_k2_percent": 0.1, "largest_clamped_film_e31f_C_per_m2": 0.22, "largest_harvesting_figure_GPa": 0.18, "e_C_per_m2": {"e15": 0.16, "e31": 0.04, "e33": -0.14}, "d_pC_per_N": {"d15": 1.2, "d31": 0.2, "d33": -0.4}, "elastic_constants_GPa": {"C11": 318, "C12": 195, "C13": 170, "C33": 487, "C44": 130, "C66": 235}}, "ground_state": {"method": "r²SCAN+U", "program": "dft", "energy_above_hull_meV_per_atom": 24, "magnetic_order": "antiferromagnetic"}, "notes_on_the_results": {"notes": ["The longitudinal e is largest in size along c, at −0.14 C/m². Of that, +0.05 comes from the electrons with the atoms held, and −0.19 from the atoms' shifts, to which the vibration at 417 cm⁻¹ (65% O and 27% V, by kinetic energy) gives −0.12.", "A plate's most nearly longitudinal thickness vibration has a coupling k² of under 0.1%, however the plate is cut. A shear thickness vibration's k² is up to 0.1%, with the normal along any direction normal to c. Its motion is along (x, y, z) = (0.00, 0.00, 1.00) if the normal lies along x, with an e of 0.16 C/m² in size and a stiffness at zero field of 130 GPa. The static permittivity along that normal is 33.2.", "In a film that its substrate holds in the plane, the transverse coefficient e₃₁,f, which is the charge on its faces for a stretch in the plane, is up to 0.22 C/m² in size, with the film's normal along any direction 59° from c. With that normal, e₃₁,f is −0.21 C/m² for a stretch along (x, y, z) = (−0.51, 0.00, 0.86) if the normal lies between x and z, against −0.03 for one across that. Of the −0.21, +0.05 comes from the electrons with the atoms held, and −0.26 from the atoms' shifts, to which the vibration at 244 cm⁻¹ (28% Ge, 27% O, 24% Sn and 20% V, by kinetic energy) gives −0.36. The harvesting figure e₃₁,f²/ε is up to 0.18 GPa, with the normal along (x, y, z) = (0.59, 0.59, 0.55), where the film's relative permittivity is 28.3.", "In size, the largest longitudinal d is 0.5 pC/N, along any direction 60° from c. The largest voltage coefficient g of a plate with electrodes on its faces, which is d over the free crystal's permittivity, both along its normal, is 2.9 mV m/N, along c. The largest shear coefficient of any cut is 1.2 pC/N in size, with the field along any direction normal to c, and the shear in a plane that contains the field. The hydrostatic coefficient, which is the polarisation that an equal pressure on all sides gives, is 0.0 pC/N in size. For a field along the polar axis, in whichever sense gives the larger result, the least of the three principal strain coefficients is −0.2 pC/N. That is no further from zero than its error of 0.8 pC/N, so its sign isn't settled.", "For comparison, the crystal was relaxed again and calculated wholly in PBEsol, with a U of 2.4 eV on V. Its volume there is 0.5% larger. Its gap on the k-mesh is then 1.64 eV. That gives a largest longitudinal e of 0.14 C/m² and d of 0.5 pC/N. That relaxation, and any run in PBEsol with phonons or Berry phases, count in this record's times, but not in its values."]}, "run_times": {"this_property": ["r²SCAN+U finite-difference Γ-point phonons with their ground state (18 atoms, 72 k-points, spin-polarised): 5.7 min on 16 vCPUs (AMD EPYC).", "r²SCAN+U single point with Berry-phase polarisation, 27 runs (18 atoms, spin-polarised): from 11 s (196 k-points) to 57 s (256 k-points) on 16 vCPUs, summing to 13 min.", "HSE06 single point (18 atoms, 32 k-points, spin-polarised): 2.0 min on 16 vCPUs (AMD EPYC).", "HSE06 DFPT permittivity and Born charges with their ground state (18 atoms, 32 k-points, further k-points of its own for the field's response, spin-polarised): 4.0 min on 32 vCPUs (AMD EPYC).", "PBEsol+U single point, 5 runs (18 atoms, spin-polarised): from 12 s (32 k-points, light settings) to 32 s (192 k-points) on 4 vCPUs (AMD EPYC), summing to 96 s.", "PBEsol+U search for the lowest filling of the orbitals, 2 runs (18 atoms, 16 k-points, spin-polarised, light settings): 8 to 16 s each on 4 vCPUs (AMD EPYC).", "PBEsol+U relaxation (18 atoms, 75 k-points, spin-polarised, 6 steps): 16 s on 16 vCPUs (AMD EPYC).", "PBEsol+U single point with band energies, 3 runs (18 atoms, 192 k-points, spin-polarised): from 18 s (bands at 40 k-points) to 22 s (bands at 88 k-points) on 16 vCPUs (AMD EPYC), summing to 61 s.", "PBEsol+U DFPT Γ-point phonons, permittivity and Born charges with their ground state (18 atoms, 72 k-points, further k-points of its own for the field's response, spin-polarised): 2.2 min on 16 vCPUs (AMD EPYC).", "PBEsol+U single point with Berry-phase polarisation, 2 runs (18 atoms, 256 k-points, spin-polarised): 51 s each on 4 vCPUs (AMD EPYC).", "PBEsol+U single point with Berry-phase polarisation, 3 runs (18 atoms, 256 k-points, spin-polarised): 19 to 37 s each on 16 vCPUs (AMD EPYC), summing to 88 s.", "Together these used 9.1 vCPU-hours."]}}